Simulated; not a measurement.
{"formula": "Li3LaI6", "space_group": "C2", "property": "orbital make-up of the electronic states", "method": {"name": "r²SCAN+rVV10, with Löwdin's projections of the states", "program": "our DFT code", "known_error": "In our tests on 61 crystals, our DFT code and VASP agreed within 0.05 eV on a centre and 1 point on a share nine times in ten, but another choice of orbitals often changes a share by 10 to 60% of itself, and typically moves a centre by 0.1 eV, or by 0.3 for an early metal's d and 0.7 for a metal's p."}, "notes": ["Our DFT code projects the states on free atoms' orbitals, made orthogonal by Löwdin's method, and our own script averages over energy, so counts and shares are approximate.", "A shell's centre is the mean energy of the middle 80% of its filled states, over all its element's atoms, and its marks are the means around their 10% and 90% points. Its count includes its share of the bonds, so a formally empty shell has one too.", "Energies are from the valence-band top, and states are counted down to −12 eV, or −17 for La 5d and I 5p. A shell may have gaps between its marks, so its centre is a mean and needn't be a level. Weight in a distant band can pull a mark far out, and the centre too.", "The shares of the highest filled and the lowest empty state are means over any states that are degenerate with them. Those within 0.3 eV can differ, since a flatter band nearby can outweigh that state.", "The rest of the states lies in shells that aren't named, such as most elements' outer s, or in no orbital, as between the atoms. Most metals' empty p shells aren't projected on, so their neighbours' counts and shares take in part of that weight.", "The d shell of La is wide enough to take in part of the neighbours' states, so its weight in the filled states can be too high.", "The f shell of La is empty in the free atom, so its count is mixed in from other states, and its weight in the filled states depends much on the projection.", "r²SCAN puts the empty f levels of La too low, so their share of the lowest empty states can be too high.", "These states are calculated without spin–orbit coupling, which would split I 5p.", "The remaining notes are on the crystal's structure and ground state.", "The gap of a halide in r²SCAN+rVV10 is typically 25 to 35% too narrow, by our tests.", "With spin–orbit coupling a gap in r²SCAN+rVV10 is usually too narrow, so it needn't be nearer the real one than the gap without."], "structure": {"cell": {"a": 7.498, "b": 13.097, "c": 7.444, "beta": 109.73}, "sites": [["Li", "2a", 0, 0, 0], ["Li", "2a", 0, 0.3433, 0], ["Li", "2b", 0, 0.5095, 0.5], ["La", "2a", 0, 0.6691, 0], ["I", "4c", 0.2367, 0.1622, 0.2532], ["I", "4c", 0.2493, 0.4942, 0.2576], ["I", "4c", 0.2408, 0.3433, 0.7541]], "relaxed_in": "r²SCAN+rVV10", "starting_structure": "a calculated one, made by putting other elements into a structure from the Materials Project or the Crystallography Open Database and relaxing it with the learned potential PET-OMat"}, "values": {"filled_shells": {"La 5d": {"electrons_per_atom": 1.8, "centre_eV": null, "lower_mark_eV": null, "upper_mark_eV": -0.7}, "La 4f": {"electrons_per_atom": 0.2, "centre_eV": -0.74, "lower_mark_eV": -2.8, "upper_mark_eV": -0.2}, "I 5p": {"electrons_per_atom": 5.5, "centre_eV": -1.23, "lower_mark_eV": -2.4, "upper_mark_eV": -0.3}}, "shares_within_0.3_eV_of_the_valence_band_top_percent": {"I 5p": 97, "La 4f": 1, "La 5d": 1, "the rest": 1}, "shares_within_0.3_eV_of_the_conduction_band_bottom_percent": {"La 4f": 92, "La 5d": 4, "I 5p": 2, "the rest": 2}, "shares_of_the_highest_filled_state_percent": {"I 5p": 96, "La 4f": 3, "the rest": 1}, "shares_of_the_lowest_empty_state_percent": {"La 4f": 90, "La 5d": 8, "I 5p": 1, "the rest": 2}}, "ground_state": {"method": "r²SCAN+rVV10", "program": "our DFT code", "energy_above_hull_meV_per_atom": 34, "magnetic_order": "none"}, "notes_on_the_results": {"notes": ["Part of La 5d lies far down, among the s bands, which pull its lower mark down to −10.0 eV, and can pull its centre too, which comes out at −2.38 eV, so neither is given as a value."]}, "run_times": {"this_property": ["Our DFT code, r²SCAN+rVV10 single point with density of states (10 atoms, 4×4×4 k-mesh, 648-point k-mesh for the density of states): 72 s on 16 vCPUs (Intel Xeon)."]}}